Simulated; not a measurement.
{"formula": "Co2FeGe", "space_group": "Fm-3m", "property": "surface energy and work function", "of": {"face": "(1 1 1)", "termination": "half a plane of Fe, with Co at 0.82 Å beneath it as cut"}, "method": {"name": "r²SCAN on a slab", "program": "dft", "known_error": "In our r²SCAN tests on four faces of Fe and Ni, work functions were 0.25 to 1.0 eV too low, and Fe's mean surface energy matched measurement; other magnets' are untested."}, "notes": ["The slab was started in the crystal's magnetic order, and no other was tried at the face.", "The surface stress is rough: in our test on one face of a metal, it went from 0.8 to 1.9 N/m with the mesh and the thickness.", "The moments are sizes, for each element's outermost atoms, however deep those lie. Each is within a sphere whose radius is about 0.4 of its atom's shortest bond, so a change in that bond at the face changes the value by that alone.", "The cut leaves half of one plane on each side, and a face that ends in a whole plane can have very different values.", "The cut breaks 28.4 Co–Fe (2.47 Å), 21.3 Co–Co (2.85 Å), 21.3 Fe–Ge (2.85 Å) and 14.2 Co–Ge (2.47 Å) bonds per nm², for the two new faces together.", "The slab is bare and stoichiometric. A learned potential (PET-OMat) chose its cut and starting positions, from which r²SCAN relaxed it. A reconstruction may have been missed, and no other thickness was tried.", "The remaining notes are on the crystal's structure and ground state.", "r²SCAN can give a metal moments that are too large, or that the real one lacks, and can choose the wrong order."], "structure": {"cell": {"a": 5.703}, "sites": [["Co", "8c", 0.25, 0.25, 0.25], ["Fe", "4a", 0, 0, 0], ["Ge", "4b", 0.5, 0.5, 0.5]], "relaxed_in": "r²SCAN", "starting_structure": "a calculated one from the Materials Project", "slab": {"atoms": 32, "thickness_A": 13.2, "surface_cell": {"a": 4.03, "b": 6.98, "gamma": 90.0}}}, "values": {"surface_energy_J_per_m2": 2.51, "work_function_eV": 3.9, "tensile_surface_stress_averaged_over_directions_N_per_m": 1.9, "outer_atoms_move_out_from_slab_middle_A": {"Fe": -0.2}, "moment_within_spheres_of_topmost_atoms_μB": {"Fe": 3.09, "Co": 1.62}, "their_moment_within_spheres_in_the_crystal_μB": {"Fe": 3.12, "Co": 1.54}}, "ground_state": {"method": "r²SCAN", "program": "dft", "energy_above_hull_meV_per_atom": 0, "magnetic_order": "ferromagnetic"}, "notes_on_the_results": {"notes": ["Another cut of this face gives 2.33 J/m², as the mean of its two sides.", "Another cut of this face gives 2.36 J/m²."]}, "run_times": {"this_property": ["The learned potential PET-OMat, first guess at the structure, which DFT may not use (4 atoms): 8 s on 4 vCPUs (AMD EPYC).", "The learned potential PET-OMat, screening and relaxations of candidate slabs, 3 runs (at most 96 atoms): from 18 s (1 face) to 76 s (7 faces) on 16 vCPUs, summing to 2.1 min.", "r²SCAN relaxation in a fixed cell, 6 runs (spin-polarised, cell with vacuum): from 71 s (16 atoms, 81 k-points, 4 steps) to 16 min (32 atoms, 54 k-points, 5 steps) on 16 vCPUs, summing to 41 min.", "r²SCAN single point, 8 runs (spin-polarised): from 52 s (16 atoms, 196 k-points, cell with vacuum) to 12 min (32 atoms, 112 k-points, cell with vacuum) on 16 vCPUs, summing to 34 min.", "r²SCAN single point, 3 runs (4 atoms, spin-polarised): from 1.9 min (3,920 k-points) to 5.4 min (4,620 k-points) on 4 vCPUs (AMD EPYC), summing to 9.2 min.", "Together these used 21 vCPU-hours.", "These runs were for 6 cuts of its faces together."]}}